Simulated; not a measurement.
{"formula": "Ca2Si3", "space_group": "Cmcm", "property": "orbital make-up of the electronic states", "method": {"name": "r²SCAN, with Löwdin's projections of the states", "program": "our DFT code", "known_error": "In our tests on 61 crystals, our DFT code and VASP agreed within 0.05 eV on a centre and 1 point on a share nine times in ten, but another choice of orbitals often changes a share by 10 to 60% of itself, and typically moves a centre by 0.1 eV, or by 0.3 for an early metal's d and 0.7 for a metal's p."}, "notes": ["Our DFT code projects the states on free atoms' orbitals, made orthogonal by Löwdin's method, and our own script averages over energy, so counts and shares are approximate.", "A shell's centre is the mean energy of the middle 80% of its filled states, over all its element's atoms, and its marks are the means around their 10% and 90% points. Its count includes its share of the bonds, so a formally empty shell has one too.", "Energies are from the Fermi level, and states are counted down to −17 eV. A shell may have gaps between its marks, so its centre is a mean and needn't be a level. Weight in a distant band can pull a mark far out, and the centre too.", "Densities of states are of both spins, and are converged to about 5%, except beside narrow peaks and in dips. Those at the Fermi level are averaged over about 0.1 eV, so beside a steep edge they take in its tail.", "The rest of the states lies in shells that aren't named, such as most elements' outer s, or in no orbital, as between the atoms. Most metals' empty p shells aren't projected on, so their neighbours' counts and shares take in part of that weight.", "The empty d shell of Ca is projected on for the shares, and not for the counts.", "The d shell of Ca is wide enough to take in part of the neighbours' states, so its weight at the Fermi level can be too high."], "values": {"filled_shells": {"Si 3p": {"electrons_per_atom": 3.4, "centre_eV": -3.69, "lower_mark_eV": -8.1, "upper_mark_eV": -1.1}}, "states_at_the_fermi_level_per_eV_per_atom": 0.42, "mean_states_per_eV_per_atom_in_ranges_from_the_fermi_level": {"−1.5 to 0 eV": 0.31, "−0.3 to 0 eV": 0.44, "0 to 0.3 eV": 0.4, "0 to 1.5 eV": 0.48}, "shares_at_the_fermi_level_percent": {"Ca 3d": 40, "Si 3p": 37, "the rest": 23}, "states_at_the_fermi_level_per_eV_per_atom_of_its_element": {"Ca 3d": 0.42, "Si 3p": 0.25}}, "structure": {"cell": {"a": 4.477, "b": 24.887, "c": 3.907}, "sites": [["Ca", "4c", 0, 0.0722, 0.25], ["Ca", "4c", 0, 0.7976, 0.25], ["Si", "4c", 0, 0.3808, 0.25], ["Si", "4c", 0, 0.4755, 0.25], ["Si", "4c", 0, 0.6738, 0.25]], "relaxed_in": "r²SCAN", "starting_structure": "a calculated one from the Alexandria database"}, "ground_state": {"method": "r²SCAN", "program": "our DFT code", "energy_above_hull_meV_per_atom": 42, "magnetic_order": "none"}, "notes_on_the_results": {"notes": ["Within 1.5 eV of the Fermi level the density of states, per eV and atom and averaged over about 0.1 eV, is highest (0.56) at +1.30 eV. Within 1.5 eV of the Fermi level it is lowest (0.21) at −1.30 eV."]}, "run_times": {"this_property": ["Our DFT code, r²SCAN single point with density of states, 2 runs (10 atoms, 576 k-points, 3,825-point k-mesh for the density of states): 20 to 26 s each on 16 vCPUs (AMD EPYC).", "Of these, the runs added for the analysis of the shells (methods run: r²SCAN) used 6.9 vCPU-minutes.", "Of these, the runs added for the analysis of the Fermi level (methods run: r²SCAN) used 5.3 vCPU-minutes.", "A calculation may also rest on runs that weren't added for it."]}}